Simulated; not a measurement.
{"formula": "Rh2FeSn", "space_group": "I4/mmm", "property": "plasma frequency and Fermi velocity", "method": {"name": "r²SCAN", "program": "The DFT code and BoltzTraP2 26.3.1", "known_error": "In our tests on 28 metals, its plasma frequencies missed the measured ones by 13% in the median and were mostly too high, most of all in the magnets Fe and FeSn, at 1.7 and 2.6 times the measured."}, "notes": ["BoltzTraP2 interpolated the bands from 550 irreducible k-points. The sums over the Fermi surface are at 300 K, without spin–orbit coupling. The plasma frequency is Drude's, unscreened. All electrons are taken to have one mean free path λ, which isn't calculated. Correlations that make electrons heavier are left out.", "These are the figures of the magnetic order that is given, and can change much with that order.", "The remaining notes are on the crystal's structure and ground state.", "r²SCAN can give a metal moments that are too large, or that the real one lacks, and can choose the wrong order."], "caution": "The crystal's structure or ground state is in some doubt; see the notes after the results.", "values": {"plasma_frequency_eV": 5.14, "rms_fermi_velocity_1e5_m_per_s": 7.65, "resistivity_times_mean_free_path_1e-16_ohm_m2": 15.9, "lowest_plasma_frequency_eV": 4.25, "highest_plasma_frequency_eV": 6.58, "resistivity_times_mean_free_path_along_best_axis_1e-16_ohm_m2": 9.79, "resistivity_times_mean_free_path_along_worst_axis_1e-16_ohm_m2": 23.2, "spin_polarisation_of_current_percent": 69}, "structure": {"cell": {"a": 4.133, "c": 6.995}, "sites": [["Rh", "4d", 0, 0.5, 0.25], ["Fe", "2a", 0, 0, 0], ["Sn", "2b", 0, 0, 0.5]], "relaxed_in": "r²SCAN", "starting_structure": "a calculated one from the Alexandria database"}, "ground_state": {"method": "r²SCAN", "program": "dft", "energy_above_hull_meV_per_atom": 0, "magnetic_order": "ferromagnetic"}, "notes_on_the_results": {"notes": ["The plasma frequency is 4.25 eV in the ab plane and 6.58 along c, with a root mean square of 5.14.", "The resistivity times λ is 23.2 × 10⁻¹⁶ Ω m² in the ab plane and 9.79 along c, with a harmonic mean of 15.9.", "The mean plasma frequency is 4.72 eV for the majority spin and 2.04 eV for the minority spin, which add in squares. In these sums the two spins have 0.12 and 0.14 states per eV and atom, with root-mean-square velocities of 10.3 and 4.14 × 10⁵ m/s. With one relaxation time, the current's spin polarisation is 69%, in favour of the majority spin.", "The remaining notes are on the crystal's structure and ground state.", "The crystal's relaxation began in space group Pmmn with 8 atoms in the primitive cell, and ended within 0.03 Å of the higher symmetry of space group I4/mmm.", "Learned potentials relaxed some other structures of this formula and put them higher, and DFT didn't calculate them, so one may still be lower."]}, "run_times": {"this_property": ["r²SCAN single point with band energies, 3 runs (4 atoms, 3,456 k-points, spin-polarised): from 24 s (bands at 320 k-points) to 37 s (bands at 216 k-points) on 16 vCPUs, summing to 90 s.", "BoltzTraP2, band interpolation and Boltzmann transport, 2 runs (4 atoms, 10 bands): 13 s (216 irreducible k-points) and 15 s (550 irreducible k-points) on 4 vCPUs (AMD EPYC).", "Together these used 26 vCPU-minutes."]}}